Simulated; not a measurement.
{"material": "amorphous SiO₂/largely crystalline HfO₂ with an oxide layer of 75% Pm and 25% W", "family": "dipole layers between amorphous silica and largely crystalline hafnia", "design": {"dopant": "W", "codopant": "Pm", "share": 75}, "added_cations_1e14_per_cm2": {"Pm": 5.44, "W": 1.81}, "method": "Learned potentials made this structure. NEP89 quenched the two films, and PET-MAD relaxed them, and then, with every mass set to 25 u, melted the middle of the stack at 5000 K, held it at 3200 K for 4.5 ps, cooled it to 1400 K in 9 ps and then to 100 K, and relaxed it. r²SCAN in our DFT code at 500 eV (PAW, Γ point, dipole correction) then relaxed it for up to 12 steps, towards 0.12 eV/Å. Atoms tagged 0 stayed where the potentials put them, and those tagged 2 moved as one body. The undoped stacks' and crystalline oxides' values were calculated beforehand in our DFT code, with the same PAW files. A threshold shift is the vacuum step of a blank, which is the same stack with a layer of HfO₂, less this stack's. The learned potential is poor for open 4f shells, so it melted La in place of Pm, and only the DFT relaxation tells the two apart. There Pm is trivalent, with its 4f electrons held in the core, so their levels are left out of the gap.", "check_against_measurements": "This method missed its check: for six elements, differences between mean shifts were 0.32 V off, where 0.25 was allowed and predicting no change gives 0.44. That supports a large change's direction, and not its size. The other quantities are unchecked. No measured shift was compared for Pm. No measured shift was compared for W.", "limits": "There is no silicon channel, gate metal or fixed charge, and the layer was put at the interface by hand. The potentials have no explicit long-range electrostatics. PET-MAD's energies favour large dipoles more than r²SCAN's do, so it probably exaggerates differences between layers. The slab's free faces can set its gap. The melt's height is fixed by an assumed volume for each oxide, which the added thickness mostly repeats.", "note": "This is one small glass. Its step scatters from glass to glass by 0.6 to 1.2 V, depending on the layer, so only the mean of many is a prediction. A state's shares are as our DFT code divides it among the atoms, and another division would give other shares.", "caution": "Some of these results are doubtful; see the notes after them.", "zero_of_the_shifts": "The blank only adds HfO₂ to HfO₂, which should shift nothing, yet its vacuum step lies 0.26 ± 0.05 V from that of the stack with no layer, for an unknown cause. So the zero of these shifts is unsure by about that much, and those from the blank were mostly more negative than the measured ones.", "threshold_shift_of_all_cells_V": {"mean": -0.418, "standard_error": 0.075, "cells": 128, "mean_from_the_stack_with_no_layer": -0.153}, "r2SCAN": {"vacuum_step_hafnia_less_silica_eV": -0.742, "slab_gap_eV": 3.233, "highest_filled_state_shares": {"O": 0.95, "Si": 0.0, "Hf": 0.04, "Pm": 0.0, "W": 0.0}, "lowest_empty_state_shares": {"O": 0.35, "Si": 0.0, "Hf": 0.05, "Pm": 0.03, "W": 0.56}, "threshold_shift_V": -0.719, "largest_force_left_eV_per_angstrom": 0.447, "dopants": {"Pm": {"effective_coordination_number": 5.47, "oxygen_bond_angstrom": 2.37, "share_of_its_oxygens_on_Si": 0.33, "share_of_its_oxygens_on_Hf": 0.59}, "W": {"effective_coordination_number": 4.45, "oxygen_bond_angstrom": 1.839, "share_of_its_oxygens_on_Si": 0.1, "share_of_its_oxygens_on_Hf": 0.5}}, "Si_O_Si_bridges": 43, "oxygens_on_one_Si": 10, "O_O_bonds": 0}, "structure_from_the_learned_potentials": {"cell_angstrom": [10.5, 10.5, 30.0], "elements": "O Si O O O O O O O O O O O Si Si Si O O Si Si O O O O Si Si O Si Si O Si O Si O O O O Si O Si Si O O O Si O O O O O Si O O O O O O O Si O Si O Si O O Si Si Si Si O O O Hf O O Hf Hf O O O O O O O O O O O O Hf O O O Hf O Hf O O O O O O Hf O Hf O O Hf Hf Hf O O Hf O O O Hf Hf O O O O Hf O Hf Hf O Hf O Hf O Hf O O Hf Hf O O O Hf O O O Hf O O O Pm O Pm W O Pm O Pm O O Pm O O O O W O O Pm O", "tags": "01100111000100001100110111110001100100111000001010010110000111100011001111121122222111212221111211212221112211212222112211212122112221122211121211111111111111111111111", "positions_angstrom": [[9.02, 7.674, 6.242], [7.654, 8.163, 12.502], [2.656, 7.625, 11.198], [6.569, 7.898, 8.851], [5.704, 0.952, 7.893], [4.197, 9.79, 13.789], [9.063, 5.043, 14.831], [2.88, 1.73, 9.708], [7.184, 9.766, 6.304], [5.627, 4.313, 5.675], [6.888, 3.154, 7.56], [1.333, 2.93, 11.375], [9.786, 10.264, 6.201], [10.114, 6.482, 6.58], [3.222, 9.884, 6.522], [6.782, 3.162, 5.932], [3.307, 1.332, 12.283], [1.037, 9.059, 12.886], [4.653, 4.762, 6.941], [9.652, 3.538, 6.216], [5.51, 5.692, 10.382], [0.439, 7.79, 10.444], [3.261, 10.345, 8.074], [5.838, 2.92, 9.915], [8.969, 6.651, 14.866], [1.745, 6.861, 10.03], [1.79, 10.047, 10.443], [1.43, 8.777, 11.375], [9.175, 4.836, 8.838], [6.327, 1.685, 5.441], [5.993, 0.391, 6.369], [7.254, 10.277, 10.399], [4.473, 0.844, 13.316], [0.166, 2.249, 6.074], [3.303, 5.57, 6.517], [0.231, 4.997, 12.571], [5.41, 5.811, 7.907], [2.508, 6.942, 6.934], [5.916, 0.816, 12.554], [5.388, 4.146, 10.956], [7.689, 8.893, 9.603], [2.224, 7.022, 8.526], [3.272, 8.268, 6.441], [9.987, 6.098, 8.172], [8.67, 9.215, 6.732], [1.891, 0.118, 5.9], [8.018, 7.931, 10.92], [4.352, 3.371, 7.778], [8.405, 1.654, 12.115], [10.084, 5.055, 5.769], [0.534, 0.724, 6.604], [9.73, 4.303, 10.29], [1.067, 7.062, 6.222], [7.079, 2.811, 15.0], [6.331, 4.104, 12.233], [8.748, 9.251, 8.354], [8.274, 3.358, 5.36], [9.363, 3.619, 7.799], [5.638, 2.512, 8.366], [3.835, 3.738, 11.279], [7.396, 0.44, 11.936], [8.484, 7.073, 13.35], [0.639, 4.378, 11.163], [4.597, 10.316, 5.801], [0.81, 0.624, 8.233], [6.348, 6.304, 9.107], [2.871, 2.433, 11.168], [4.859, 8.288, 13.961], [2.168, 0.381, 9.123], [7.698, 5.417, 9.102], [8.063, 9.709, 12.861], [1.654, 5.287, 10.303], [0.736, 0.748, 17.933], [1.746, 1.658, 19.591], [9.399, 7.741, 18.989], [2.009, 0.721, 24.207], [1.078, 3.575, 19.474], [3.744, 1.519, 21.359], [3.758, 7.119, 24.639], [3.758, 9.926, 24.58], [7.256, 9.928, 24.587], [7.259, 1.87, 24.638], [3.758, 4.677, 24.585], [5.832, 0.828, 16.813], [7.387, 8.247, 20.896], [2.366, 4.69, 15.389], [8.998, 4.724, 22.631], [2.188, 9.933, 18.646], [9.007, 7.445, 22.824], [9.007, 0.723, 24.21], [5.506, 9.972, 22.626], [5.785, 5.574, 17.514], [0.262, 5.424, 20.412], [8.954, 2.006, 20.453], [0.331, 7.927, 21.109], [2.008, 5.971, 24.212], [8.03, 5.409, 19.617], [1.351, 2.998, 17.402], [8.997, 9.972, 22.626], [1.636, 7.32, 18.824], [7.256, 4.679, 24.593], [5.507, 4.723, 22.63], [5.509, 0.722, 24.211], [5.32, 6.213, 20.105], [6.263, 4.635, 19.34], [10.489, 5.821, 17.303], [3.758, 1.867, 24.637], [0.259, 3.308, 23.112], [1.868, 6.629, 20.701], [2.755, 0.062, 20.496], [2.006, 4.719, 22.629], [4.483, 7.832, 18.148], [3.76, 8.557, 23.109], [2.009, 2.193, 22.82], [5.508, 7.444, 22.826], [2.005, 9.968, 22.624], [6.33, 7.416, 17.026], [9.164, 6.576, 20.661], [0.256, 9.927, 24.577], [0.259, 7.119, 24.637], [3.468, 8.363, 20.945], [5.053, 3.031, 19.466], [0.259, 8.556, 23.108], [9.799, 1.235, 16.516], [7.258, 3.313, 23.114], [8.358, 9.401, 19.492], [7.26, 7.121, 24.64], [3.759, 3.308, 23.111], [0.146, 2.888, 21.129], [5.574, 1.563, 20.604], [0.26, 1.868, 24.636], [9.007, 5.974, 24.215], [5.51, 2.195, 22.826], [7.232, 3.064, 20.931], [5.302, 8.167, 19.992], [5.509, 5.972, 24.215], [9.008, 2.196, 22.823], [0.257, 4.678, 24.583], [3.788, 7.133, 13.901], [2.417, 2.683, 15.556], [9.632, 3.018, 18.876], [2.008, 7.442, 22.822], [7.383, 0.57, 20.254], [7.258, 8.562, 23.112], [9.814, 0.329, 19.472], [4.34, 3.339, 16.645], [2.116, 7.514, 16.365], [3.874, 9.864, 17.068], [7.04, 3.231, 17.629], [1.695, 6.428, 13.933], [5.952, 2.53, 16.361], [6.085, 8.049, 12.91], [0.188, 0.117, 14.655], [5.363, 8.343, 15.552], [9.406, 3.495, 16.595], [4.265, 1.787, 14.641], [10.353, 7.435, 15.194], [3.343, 5.572, 17.42], [7.923, 7.13, 15.98], [0.009, 9.279, 17.12], [6.796, 8.824, 18.386], [0.875, 2.259, 14.441], [0.564, 7.525, 17.344], [2.59, 4.955, 19.574], [4.673, 10.345, 19.659], [8.402, 3.811, 12.815], [2.046, 0.628, 16.239]]}, "structure_after_r2SCAN": {"cell_angstrom": [10.5, 10.5, 30.0], "elements": "O Si O O O O O O O O O O O Si Si Si O O Si Si O O O O Si Si O Si Si O Si O Si O O O O Si O Si Si O O O Si O O O O O Si O O O O O O O Si O Si O Si O O Si Si Si Si O O O Hf O O Hf Hf O O O O O O O O O O O O Hf O O O Hf O Hf O O O O O O Hf O Hf O O Hf Hf Hf O O Hf O O O Hf Hf O O O O Hf O Hf Hf O Hf O Hf O Hf O O Hf Hf O O O Hf O O O Hf O O O Pm O Pm W O Pm O Pm O O Pm O O O O W O O Pm O", "tags": "01100111000100001100110111110001100100111000001010010110000111100011001111121122222111212221111211212221112211212222112211212122112221122211121211111111111111111111111", "positions_angstrom": [[9.02, 7.674, 6.242], [7.744, 7.9, 12.318], [2.516, 7.506, 11.248], [6.569, 7.898, 8.851], [5.704, 0.952, 7.893], [4.124, 9.501, 13.049], [8.805, 4.699, 14.668], [2.88, 1.758, 9.631], [7.184, 9.766, 6.304], [5.627, 4.313, 5.675], [6.888, 3.154, 7.56], [1.344, 2.902, 11.309], [9.786, 10.264, 6.201], [10.114, 6.482, 6.58], [3.222, 9.884, 6.522], [6.782, 3.162, 5.932], [3.426, 1.404, 12.165], [0.899, 9.069, 12.786], [4.653, 4.762, 6.941], [9.652, 3.538, 6.216], [5.52, 5.708, 10.382], [0.405, 7.862, 10.295], [3.261, 10.345, 8.074], [5.831, 2.915, 9.91], [8.98, 6.298, 14.555], [1.65, 6.836, 9.986], [1.868, 10.026, 10.444], [1.376, 8.759, 11.32], [9.175, 4.836, 8.838], [6.327, 1.685, 5.441], [5.993, 0.391, 6.369], [7.412, 10.206, 10.44], [4.529, 0.592, 13.063], [0.166, 2.249, 6.074], [3.303, 5.57, 6.517], [0.199, 4.915, 12.547], [5.41, 5.811, 7.907], [2.508, 6.942, 6.934], [6.055, 0.672, 12.469], [5.393, 4.164, 10.931], [7.742, 8.841, 9.575], [2.224, 7.022, 8.526], [3.272, 8.268, 6.441], [9.987, 6.098, 8.172], [8.67, 9.215, 6.732], [1.891, 0.118, 5.9], [8.199, 7.813, 10.759], [4.352, 3.371, 7.778], [8.707, 1.301, 12.396], [10.084, 5.055, 5.769], [0.534, 0.724, 6.604], [9.653, 4.211, 10.287], [1.067, 7.062, 6.222], [7.009, 2.4, 14.518], [6.356, 4.043, 12.174], [8.748, 9.251, 8.354], [8.274, 3.358, 5.36], [9.363, 3.619, 7.799], [5.638, 2.512, 8.366], [3.811, 3.819, 11.19], [7.557, 0.217, 12.019], [8.498, 6.678, 13.032], [0.575, 4.318, 11.135], [4.597, 10.316, 5.801], [0.81, 0.624, 8.233], [6.348, 6.304, 9.107], [2.9, 2.482, 11.074], [4.903, 8.128, 13.515], [2.168, 0.381, 9.123], [7.698, 5.417, 9.102], [8.152, 9.402, 12.876], [1.5, 5.262, 10.21], [0.794, 0.254, 17.43], [1.971, 1.256, 18.934], [9.584, 7.152, 18.504], [2.238, 0.187, 23.672], [1.295, 3.182, 18.96], [3.969, 1.24, 20.706], [3.988, 6.586, 24.103], [3.987, 9.393, 24.044], [7.486, 9.395, 24.052], [7.489, 1.336, 24.102], [3.988, 4.144, 24.049], [5.937, 0.651, 16.643], [7.608, 7.81, 20.358], [2.537, 4.459, 14.876], [9.228, 4.19, 22.096], [2.343, 9.515, 18.119], [9.237, 6.912, 22.288], [9.237, 0.19, 23.674], [5.736, 9.438, 22.09], [5.864, 5.409, 16.85], [0.499, 4.96, 19.931], [9.19, 1.502, 19.97], [0.543, 7.455, 20.576], [2.238, 5.438, 23.676], [8.098, 4.926, 19.284], [1.502, 2.821, 16.888], [9.227, 9.439, 22.09], [1.81, 6.88, 18.281], [7.486, 4.146, 24.057], [5.737, 4.19, 22.095], [5.739, 0.189, 23.676], [5.366, 5.917, 19.426], [6.373, 4.397, 18.623], [10.568, 5.326, 16.934], [3.988, 1.334, 24.102], [0.489, 2.775, 22.576], [2.112, 6.215, 20.141], [2.945, -0.286, 19.94], [2.236, 4.186, 22.094], [4.568, 7.662, 17.526], [3.99, 8.024, 22.573], [2.239, 1.66, 22.284], [5.738, 6.911, 22.29], [2.235, 9.435, 22.089], [6.305, 7.293, 16.39], [9.376, 6.057, 20.202], [0.486, 9.394, 24.042], [0.489, 6.586, 24.102], [3.659, 7.946, 20.4], [5.416, 2.654, 18.811], [0.488, 8.023, 22.572], [9.783, 0.833, 16.126], [7.488, 2.78, 22.579], [8.604, 8.911, 18.944], [7.489, 6.588, 24.104], [3.989, 2.775, 22.576], [0.408, 2.389, 20.598], [5.842, 1.186, 20.006], [0.49, 1.335, 24.101], [9.237, 5.44, 23.679], [5.74, 1.662, 22.29], [7.478, 2.472, 20.492], [5.466, 7.866, 19.39], [5.739, 5.439, 23.68], [9.238, 1.663, 22.288], [0.487, 4.144, 24.047], [4.0, 6.859, 13.696], [2.457, 2.468, 15.158], [9.857, 2.514, 18.384], [2.238, 6.909, 22.286], [7.584, 0.093, 19.59], [7.488, 8.029, 22.576], [10.086, -0.187, 19.123], [4.435, 3.155, 16.187], [2.143, 7.143, 15.892], [3.976, 9.776, 16.573], [7.303, 3.139, 17.021], [1.863, 6.255, 13.685], [6.047, 2.302, 16.013], [6.144, 7.84, 12.491], [-0.116, 0.258, 14.054], [5.465, 8.522, 15.023], [9.692, 3.168, 16.196], [4.308, 1.234, 14.544], [10.441, 6.899, 14.855], [3.469, 5.399, 16.897], [8.04, 7.073, 15.576], [-0.037, 8.823, 16.877], [6.985, 8.413, 17.87], [0.682, 2.336, 14.237], [0.579, 7.068, 16.91], [2.81, 4.572, 18.975], [4.823, 9.975, 19.097], [8.358, 3.571, 12.755], [1.989, 0.349, 15.706]]}, "notes_on_the_results": {"known_limit": "Where our DFT code holds a lanthanide's 4f shell in the core, it uses pslibrary's PAW files with an added f projector. That projector was set by agreement with VASP, so a repeat in VASP isn't wholly independent. "}, "run_times": ["melt and quench of 2 cells with the learned potential PET-MAD, 64 runs (167 atoms): 3,200 to 5,192 s each on 4 vCPUs (AMD EPYC, Intel Xeon).", "r²SCAN relaxation in our DFT code, 128 runs (167 atoms): 168 to 844 s each on 16 vCPUs (AMD EPYC, Intel Xeon).", "HSE06 single point in our DFT code, 4 runs (167 atoms): 476 to 1,114 s each on 16 vCPUs (AMD EPYC, Intel Xeon)."]}